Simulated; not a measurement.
{"formula": "SrAl2Ge2", "space_group": "Pnma", "property": "optical response and colour of a metal", "method": {"name": "r²SCAN", "program": "dft", "known_error": "In our tests on 21 metals, its reflectance near 633 nm missed the measured one by 4 percentage points in the median, but by 19 to 28 in copper, TiN and AuAl₂, and in an earlier test by 38 in VN."}, "notes": ["The spectrum is that of independent particles, without local fields or spin–orbit coupling. The free electrons' damping isn't calculated, but taken as 0.1 eV. The transitions between bands are smeared by 0.1 eV, and their lifetimes, which would smooth peaks and dips, are left out.", "A reflectance is a flat surface's at normal incidence, and the colour is that of its mirror reflection in daylight. They and ε are means over polarisations. The film is free-standing and has that mean ε, and the sunlight is AM1.5G. The sphere is far smaller than the wavelength, and a value for a range is a mean over photon energy."], "caution": "Some of these results are doubtful; see the notes after them.", "values": {"unscreened_plasma_energy_of_free_electrons_eV": null, "polarisation_of_plasmon_and_onset": "none, as they are those of the mean ε", "lowest_plasmon_eV": null, "interband_onset_eV": null, "reflectance_percent": {"450 nm": 57, "550 nm": 52, "633 nm": 51, "650 nm": 50}, "permittivity_at_633_nm": {"ε1": 29, "ε2": 17}, "interband_ε2": {"0.5 eV": 1.5, "0.75 eV": 1.3, "1 eV": 1.8, "1.25 eV": 3.0, "1.5 eV": 5.2, "2 eV": 19, "3 eV": 29, "5 eV": 7.9}, "colour_CIELAB": {"L*": 78, "a*": 1, "b*": -4, "C*": 4}, "sunlight_absorbed_by_an_opaque_piece_percent": 52, "daylight_through_a_10_nm_film_percent": 16, "width_of_hyperbolic_range_eV": 0.0, "absorption_of_a_small_sphere_in_water_um2_per_um3": {"400 to 700 nm": 6.0, "700 to 1350 nm": 0.81}, "mean_interband_ε2_from_800_to_2500_nm": 2.4}, "structure": {"cell": {"a": 10.136, "b": 4.168, "c": 10.822}, "sites": [["Sr", "4c", 0.2485, 0.25, 0.1808], ["Al", "4c", 0.4042, 0.25, 0.453], ["Al", "4c", 0.4558, 0.25, 0.8889], ["Ge", "4c", 0.0224, 0.25, 0.8364], ["Ge", "4c", 0.1556, 0.25, 0.4648]], "relaxed_in": "r²SCAN", "starting_structure": "a guess, made by putting other elements into another crystal's structure, and relaxing or resizing it with learned potentials"}, "ground_state": {"method": "r²SCAN", "program": "dft", "energy_above_hull_meV_per_atom": 44, "magnetic_order": "none"}, "notes_on_the_results": {"notes": ["In this method it is a semimetal, whose few free carriers depend on how the Fermi level is smeared. Their plasma energy comes out about 0.7 eV (0.5 along a, 1.0 along b and 0.4 along c), which is too rough to count as a value, and the plasmon gets none either.", "Up to 8 eV, the mean ε₂ of the transitions between bands has a local peak of 29 at 2.8 eV. It is already over 1 at 0.3 eV, the lowest energy that is looked at, so no onset is given.", "At 633 nm, depending on the polarisation, it reflects 51% along a, 47% along b and 55% along c, a contrast of 8 points.", "The absorption of a small sphere of it in water has no strong, clear peak between 0.5 and 5 eV, but rises to 56 μm² per μm³ by 5 eV. The sphere's plasmon needs ε₁ near −3.5 and a small ε₂.", "From 2.86 eV to 3.59 eV, ε₁ is negative for one polarisation and positive for another. But to count as hyperbolic it has to be larger in size than ε₂ in both, and no such range is 0.05 eV wide. Within that stretch it comes nearest at 3.10 eV, where ε is −1.3 + 23i along a, 5.9 + 32i along b and −4.3 + 25i along c.", "The remaining notes are on the crystal's structure and ground state.", "The crystal lies 44 meV per atom above another structure of this formula, one from the Materials Project in space group P-3m1.", "The ground state's bands, in r²SCAN, touch or overlap only slightly, and that functional can close a real gap."]}, "run_times": {"this_property": ["r²SCAN single point with independent-particle optics (20 atoms, 126 k-points, 63-point k-mesh for the optics, 237 bands, k·p interpolation between the k-points): 52 s on 16 vCPUs (AMD EPYC)."]}}